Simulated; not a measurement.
{"material": "amorphous B₇₅C₂₅ at 2.487 g/cm³", "family": "covalent amorphous films", "design": {"base": "B", "second": "C", "second_percent": 25, "third": null, "third_percent": 0, "fourth": null, "fourth_percent": 0, "packing": 93}, "nominal_atomic_percent": {"B": 75.0, "C": 25.0}, "method": "Learned potentials (NEPs) cooled 6 melts of about 100 atoms (starting temperature 2700 to 3400 K) at 5.9 to 28 K/ps, at the design's density. Of several coolings of each, the amorphous one of lowest energy was annealed by the learned potential PET-MAD. The amorphous ones were 6 from NEP89. r²SCAN+rVV10 then relaxed each glass's atoms at 0 K. Springs hindered gas molecules from forming while it was hot, and where there is Si they also hinder any O from bonding to C or H. The density is an input. So fast a quench leaves far more dangling bonds than a real film has, and the composition may really crystallise or unmix. VASP then calculated the cells in r²SCAN+rVV10 at one k-point, without spin. A cell counts as relaxed if no force is over 0.15 eV/Å. A learned potential proposes how the ions follow a strain or a field, and directions in which it slides are pinned. That can leave one cell's modulus a fifth too high. The moduli are Voigt's averages, an upper bound. Neighbours are counted within 0.4 Å of the sum of their covalent radii but not across four-membered rings, and their means are over the atoms other than hydrogen. The mean bond length averages each kind of bond's median, and leaves out bonds to hydrogen. The formation energy is from the elements' crystals and molecules, whose runs had their own cutoff and k-meshes, with no correction. The electrons' responses are plain r²SCAN's. The spectrum is of independent electrons on a finer mesh, with the empty bands raised by HSE06's shift. The index is at 633 nm, from ε∞ in a finite field, with that spectrum's dispersion. A defect's absorption can pull a cell's index below √ε∞.", "check_against_measurements": {"summary": "Against measurements on deposited films, at their measured densities, this method's mean error, and its root-mean-square error in a change, were: Young's modulus 15% high and 31% (9 cases, and 4 with no value); index 31% high and 76% (10 cases, and 7 with no value); dielectric constant κ 4% low and 23% (13 cases, and 1 with no value). Over amorphous materials of all sorts, they were 1% high and 2% for 50 bond lengths, and 1% high and 13% for 53 coordination numbers. The index did no better than predicting no change. No formation energy or thermal conductivity was compared.", "properties": {"Young's modulus": {"bar": "missed, with an error in a change of 31%, against a bar of 22% and 143% for predicting no change", "least_change_taken_as_resolved": "37%"}, "dielectric constant κ": {"bar": "missed, with an error in a change of 23%, against a bar of 15% and 40% for predicting no change", "least_change_taken_as_resolved": "27%"}, "mean bond length": {"bar": "missed, with an error in a change of 2.7% among films, against a bar of 2% and 22% for predicting no change", "least_change_taken_as_resolved": "4%"}, "mean coordination number": {"bar": "missed, with an error in a change of 13% (15% among films), against a bar of 10% and 69% for predicting no change", "least_change_taken_as_resolved": "17%"}}, "failed": {"refractive index": "an error in a change of 76%, against a bar of 3.5% and 18% for predicting no change"}}, "caution": "Some of these results are doubtful; see the notes after them.", "density_g_per_cm3": {"mean": 2.487, "standard_error": 0.0, "cells": 6}, "youngs_modulus_gpa": {"mean": 392.45, "standard_error": 4.54, "cells": 6}, "mean_coordination": {"mean": 5.163, "standard_error": 0.055, "cells": 6}, "mean_bond_length_angstrom": {"mean": 1.728, "standard_error": 0.005, "cells": 6}, "formation_energy_ev_per_atom": {"mean": 0.27, "standard_error": 0.01, "cells": 6}, "pressure_gpa": {"mean": -2.363, "standard_error": 0.917, "cells": 6}, "reuss_lower_bound_on_youngs_modulus_gpa": 384.428, "neighbours": {"B": {"B": {"number": 4.16, "median_distance_angstrom": 1.804}, "C": {"number": 1.28, "median_distance_angstrom": 1.617}}, "C": {"B": {"number": 3.84, "median_distance_angstrom": 1.617}, "C": {"number": 0.493, "median_distance_angstrom": 1.528}}}, "notes_on_the_results": {"remarks": ["Cell 1 gave no response to a field. The electrons didn't reach self-consistency.", "Cell 2 gave no response to a field. The electrons didn't reach self-consistency.", "Cell 4 gave no response to a field. The electrons didn't reach self-consistency.", "Cell 3's response to a field is kept, but is doubtful. Its gap in r²SCAN is under 0.25 eV on the spectrum's finer mesh, and defect levels often inflate such a cell's ε∞, which here is 14.4.", "HSE06's highest filled and lowest empty levels at Γ, which may be a defect's, lie 0.79, 0.77, 1.04, 0.64 eV apart in the cells. It puts the six levels on each side of the gap 0.54 eV further apart, on average, than r²SCAN does."]}, "run_times": ["melt and quenches on learned NEPs in LAMMPS, and an anneal on PET-MAD-S 1.6, 6 runs (99 to 101 atoms): 3,976 to 6,648 s each on 4 vCPUs (AMD EPYC, Intel Xeon).", "r²SCAN+rVV10 relaxation in VASP, 6 runs (99 to 101 atoms): 394 to 711 s each on 16 vCPUs (AMD EPYC, Intel Xeon).", "r²SCAN response to a field in VASP, with no result, 3 runs: 1,580 to 2,939 s each on 16 vCPUs (AMD EPYC, Intel Xeon).", "r²SCAN+rVV10 elastic constants in VASP, 6 runs (99 to 101 atoms): 487 to 1,316 s each on 16 vCPUs (AMD EPYC, Intel Xeon).", "HSE06 levels in VASP, 4 runs (99 to 101 atoms): 51 to 86 s each on 16 vCPUs (AMD EPYC).", "r²SCAN optical spectrum in VASP, 4 runs (99 to 101 atoms): 162 to 529 s each on 16 vCPUs (AMD EPYC, Intel Xeon).", "r²SCAN response to a field in VASP (99 atoms): 614 s on 16 vCPUs (AMD EPYC).", "r²SCAN+rVV10 force constants in VASP (99 atoms): 452 s on 16 vCPUs (Intel Xeon)."]}